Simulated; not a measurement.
{"formula": "CeIr2Si2", "space_group": "I4/mmm", "property": "altermagnetism and spin splitting", "method": {"name": "r²SCAN", "program": "dft", "known_error": "Its classing of a given order agreed with a second analysis for all 137 antiferromagnets in our tests, so it is as sure as the calculated order and structure."}, "notes": ["The values leave out spin–orbit coupling.", "The remaining notes are on the crystal's structure and ground state.", "r²SCAN leaves the 4f electron of trivalent Ce at the Fermi level, which can make an insulator a metal. A partly filled 4f shell has several states in r²SCAN, and a calculation can end in one that is up to 0.1 eV per atom above the lowest.", "r²SCAN can give a metal moments that are too large, or that the real one lacks, and can choose the wrong order."], "values": {"is_altermagnet": false, "largest_spin_moment_within_a_sphere_μB": 0.76}, "structure": {"cell": {"a": 4.098, "c": 10.125}, "sites": [["Ce", "2a", 0, 0, 0], ["Ir", "4d", 0, 0.5, 0.25], ["Si", "4e", 0, 0, 0.3753]], "relaxed_in": "r²SCAN", "starting_structure": "a measured one from the Crystallography Open Database"}, "ground_state": {"method": "r²SCAN", "program": "dft", "energy_above_hull_meV_per_atom": 0, "magnetic_order": "antiferromagnetic"}, "notes_on_the_results": {"notes": ["In the calculated order, spins are opposed in 3/4 of the Ce–Ce pairs at 4.10 Å and in half at 5.79 Å. The real crystal's pattern can be another.", "It isn't an altermagnet, since a translation takes one spin's atoms to the other's, which makes the two spins' bands the same at every k-point. None of the orders that were searched is one."]}}